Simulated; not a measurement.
{"formula": "YPt2Si", "space_group": "Pnma", "property": "Bader charges", "method": {"name": "r²SCAN, with Bader's analysis of the density", "program": "our DFT code", "known_error": "In our tests on over 100 crystals, our DFT code's and VASP's mean charges of an element differed by 0.01 e in the median, and by about 0.3 e at most, in perchlorates, where our DFT code's match a calculation with all the electrons."}, "notes": ["A Bader charge is not an oxidation state: in a salt it's usually smaller, and in an alloy it also counts how the atoms share the space.", "Our own script averages the atoms' charges, and gives any maximum of the density on a bond between two like atoms of a non-metal or metalloid to those atoms.", "Electrons between the atoms, as in an electride, count as an atom's unless the density has a maximum there.", "The values leave out spin–orbit coupling."], "caution": "The crystal's structure or ground state is in some doubt; see the notes after the results.", "structure": {"cell": {"a": 7.309, "b": 6.927, "c": 5.512}, "sites": [["Y", "4c", 0.0266, 0.25, 0.1367], ["Pt", "8d", 0.1801, 0.0512, 0.5916], ["Si", "4c", 0.3783, 0.25, 0.8634]], "relaxed_in": "r²SCAN", "starting_structure": "a calculated one from the Materials Project"}, "values": {"mean_charges_e": {"Y": 1.82, "Pt": -1.23, "Si": 0.65}, "mean_basin_volumes_Å3": {"Y": 13.9, "Pt": 22.0, "Si": 11.9}}, "ground_state": {"method": "r²SCAN", "program": "our DFT code", "energy_above_hull_meV_per_atom": 0, "magnetic_order": "none"}, "notes_on_the_results": {"notes": ["The remaining notes are on the crystal's structure and ground state.", "Learned potentials relaxed some other structures of this formula and put them higher, and DFT didn't calculate them, so one may still be lower."]}, "run_times": {"this_property": ["Our DFT code, r²SCAN single point with Bader charges (16 atoms, 336 k-points): 17 s on 16 vCPUs (AMD EPYC)."]}}